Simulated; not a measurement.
{"material": "amorphous Ga₈₀Sn₁₂Si₈ oxide", "family": "amorphous oxide semiconductors", "design": {"base": "Ga", "second": "Sn", "second_percent": 12, "third": "Si", "third_percent": 8, "fourth": null, "fourth_percent": 0}, "nominal_atomic_percent": {"Ga": 30.77, "O": 61.54, "Si": 3.08, "Sn": 4.62}, "method": "One cell of this glass, which learned potentials quenched from the melt and DFT then relaxed. One cell's values scatter about the glass's. Springs kept the hot anions from pairing. So fast a quench leaves more disorder than a real glass has, and the composition may really crystallise or unmix. VASP then calculated the cells in r²SCAN+rVV10 at one k-point, without spin. A cell counts as relaxed if no force is over 0.15 eV/Å. A learned potential proposes how the ions follow a strain or a field, and directions in which it slides are pinned. That can leave one cell's modulus a fifth too high. The moduli are Voigt's averages, an upper bound. Neighbours are counted within 1.32 times the cation's usual distance to its three nearest anions, and their means are over the cations. The mean bond length averages each kind of bond's median. The formation energy is from the elements' crystals and molecules, whose runs had their own cutoff and k-meshes, with no correction. The electrons' responses are plain r²SCAN's. The spectrum is of independent electrons on a finer mesh, with the empty bands raised by HSE06's shift. Tauc's line is fitted where α is 30,000 to 200,000 per cm, and no gap is given where it ends well below the cells' lowest transitions. The index is at 633 nm, from ε∞ in a finite field, with that spectrum's dispersion.", "check_against_measurements": {"summary": "Against measurements on dense films and bulk glasses of oxides and oxynitrides, this method's mean error, and its root-mean-square error in a change, were: density 1% low and 5% (45 cases); Young's modulus 18% low and 21% (29 cases); index 1% high and 3% (34 cases); dielectric constant κ 3% low and 37% (76 cases); Tauc gap 13% low and 23% (31 cases, and 1 with no value). Over amorphous materials of all sorts, they were 1% high and 2% for 50 bond lengths, and 1% high and 13% for 53 coordination numbers. No formation energy or thermal conductivity was compared.", "properties": {"density": {"bar": "met", "least_change_taken_as_resolved": "12%"}, "Young's modulus": {"bar": "missed, with an error in a change of 21% (23% among films), against a bar of 11% and 64% for predicting no change", "least_change_taken_as_resolved": "26%"}, "refractive index": {"bar": "missed, with an error in a change of 4.1% among films, against a bar of 3.5% and 19% for predicting no change", "least_change_taken_as_resolved": "7%"}, "dielectric constant κ": {"bar": "missed, with an error in a change of 37% (45% among films), against a bar of 15% and 90% for predicting no change", "least_change_taken_as_resolved": "57%"}, "mean bond length": {"bar": "missed, with an error in a change of 2.7% among films, against a bar of 2% and 22% for predicting no change", "least_change_taken_as_resolved": "4%"}, "mean coordination number": {"bar": "missed, with an error in a change of 13% (15% among films), against a bar of 10% and 69% for predicting no change", "least_change_taken_as_resolved": "17%"}}}, "atoms_in_the_cell": {"Ga": 30, "O": 59, "Si": 3, "Sn": 4}, "density_g_per_cm3": 5.302, "youngs_modulus_gpa": 123.514, "mean_coordination": 4.892, "mean_bond_length_angstrom": 1.903, "formation_energy_ev_per_atom": -2.075, "static_dielectric_constant": 12.176, "refractive_index": 1.888, "bulk_modulus_gpa": 110.276, "shear_modulus_gpa": 47.023, "electronic_dielectric_constant": 3.466, "hse06_gap_between_levels_at_gamma_ev": 3.5, "failures": [], "structure_from_the_learned_potential": {"cubic_cell_side_angstrom": 10.436, "positions_angstrom": {"Ga": [[5.945, 2.049, 5.659], [1.507, 5.159, 5.279], [0.242, 2.356, 4.101], [6.969, 5.645, 3.488], [4.251, 3.503, 9.192], [9.926, 7.297, 3.934], [5.783, 0.662, 8.426], [10.149, 1.521, 9.867], [3.507, 8.293, 7.906], [0.453, 0.002, 2.41], [7.893, 2.318, 3.113], [8.817, 9.99, 5.06], [8.596, 2.126, 6.766], [4.734, 5.065, 5.98], [6.374, 8.743, 6.712], [5.779, 10.083, 3.566], [8.657, 4.262, 8.719], [8.661, 9.494, 8.267], [1.304, 6.4, 1.898], [1.607, 5.144, 8.554], [3.53, 10.178, 5.659], [9.214, 3.844, 1.44], [2.779, 0.795, 9.232], [9.689, 6.375, 10.383], [1.043, 8.927, 9.986], [1.368, 2.3, 6.909], [6.278, 4.868, 0.968], [3.673, 5.851, 3.12], [3.303, 2.471, 4.431], [7.607, 0.446, 0.655]], "O": [[3.337, 5.789, 5.0], [8.831, 0.172, 9.739], [6.309, 5.783, 5.358], [2.604, 4.115, 9.742], [8.116, 4.624, 0.032], [7.319, 4.078, 2.417], [8.864, 0.203, 6.773], [9.565, 0.542, 3.669], [7.311, 5.832, 8.233], [6.637, 1.894, 7.347], [3.174, 7.45, 2.284], [10.3, 2.241, 5.899], [4.154, 1.757, 8.42], [1.743, 3.568, 4.387], [3.746, 2.676, 2.644], [5.928, 0.711, 10.308], [5.157, 7.33, 7.713], [6.357, 1.241, 2.656], [10.209, 5.416, 8.897], [4.709, 9.772, 7.098], [8.446, 4.1, 6.834], [8.602, 7.83, 0.017], [2.382, 8.939, 6.509], [4.673, 3.348, 5.39], [2.5, 1.329, 5.728], [1.851, 4.119, 7.005], [0.287, 3.039, 0.439], [4.87, 4.792, 7.883], [7.299, 6.798, 2.052], [9.19, 2.51, 8.582], [8.565, 6.157, 4.357], [4.148, 8.895, 4.341], [9.475, 3.396, 3.273], [1.009, 7.277, 0.282], [1.822, 9.476, 3.126], [10.148, 8.655, 5.195], [7.62, 2.079, 4.954], [4.383, 9.994, 2.158], [2.179, 6.863, 7.985], [9.544, 8.315, 2.452], [10.087, 5.54, 1.537], [1.201, 1.377, 8.526], [8.518, 1.896, 1.314], [2.471, 4.959, 1.964], [3.042, 1.555, 0.439], [10.393, 8.72, 8.431], [5.46, 6.007, 10.153], [5.281, 3.346, 0.299], [4.808, 0.887, 4.753], [1.276, 1.69, 2.698], [5.297, 5.368, 2.657], [6.815, 9.534, 8.343], [0.641, 10.429, 0.535], [6.954, 9.438, 4.906], [7.286, 9.433, 1.757], [0.088, 6.117, 6.196], [2.79, 9.372, 9.312], [1.078, 6.431, 3.772], [8.091, 7.919, 6.813]], "Si": [[3.309, 8.953, 2.912], [5.76, 6.054, 8.602], [8.148, 8.068, 1.575]], "Sn": [[2.062, 3.083, 1.383], [0.728, 7.901, 6.789], [4.85, 1.567, 1.362], [8.183, 5.975, 6.311]]}}, "structure_relaxed_by_dft": {"cubic_cell_side_angstrom": 10.403, "positions_angstrom": {"Ga": [[5.919, 2.028, 5.638], [1.505, 5.147, 5.272], [0.26, 2.33, 4.108], [6.949, 5.617, 3.5], [4.228, 3.487, 9.163], [9.902, 7.289, 3.881], [5.742, 0.649, 8.386], [10.077, 1.517, 9.89], [3.503, 8.268, 7.86], [0.438, 10.381, 2.407], [7.905, 2.291, 3.11], [8.779, 9.973, 5.059], [8.562, 2.104, 6.77], [4.726, 5.057, 5.982], [6.354, 8.7, 6.681], [5.791, 10.024, 3.508], [8.614, 4.254, 8.692], [8.614, 9.414, 8.271], [1.325, 6.402, 1.876], [1.597, 5.135, 8.54], [3.52, 10.13, 5.591], [9.188, 3.861, 1.462], [2.757, 0.793, 9.204], [9.62, 6.347, 10.362], [1.05, 8.899, 9.941], [1.377, 2.282, 6.903], [6.257, 4.885, 0.98], [3.648, 5.838, 3.13], [3.299, 2.462, 4.412], [7.554, 0.444, 0.668]], "O": [[3.33, 5.794, 5.014], [8.791, 0.127, 9.74], [6.311, 5.768, 5.361], [2.592, 4.113, 9.733], [8.099, 4.666, 0.05], [7.302, 4.047, 2.423], [8.821, 0.183, 6.786], [9.507, 0.553, 3.646], [7.298, 5.801, 8.207], [6.607, 1.902, 7.336], [3.167, 7.425, 2.226], [10.267, 2.204, 5.901], [4.118, 1.758, 8.361], [1.743, 3.565, 4.364], [3.75, 2.695, 2.631], [5.884, 0.71, 10.27], [5.149, 7.293, 7.644], [6.365, 1.239, 2.616], [10.166, 5.404, 8.864], [4.69, 9.751, 7.052], [8.435, 4.075, 6.792], [8.534, 7.821, 10.393], [2.378, 8.902, 6.446], [4.658, 3.341, 5.384], [2.481, 1.308, 5.695], [1.857, 4.104, 6.991], [0.282, 3.064, 0.447], [4.856, 4.779, 7.88], [7.296, 6.755, 2.04], [9.113, 2.492, 8.596], [8.558, 6.142, 4.336], [4.173, 8.829, 4.286], [9.466, 3.389, 3.286], [0.996, 7.242, 0.251], [1.812, 9.424, 3.141], [10.116, 8.637, 5.162], [7.604, 2.016, 4.945], [4.348, 9.984, 2.119], [2.181, 6.84, 7.943], [9.513, 8.338, 2.407], [10.043, 5.565, 1.585], [1.167, 1.366, 8.517], [8.532, 1.883, 1.284], [2.464, 4.944, 1.96], [3.035, 1.574, 0.43], [10.372, 8.69, 8.395], [5.45, 6.043, 10.133], [5.288, 3.35, 0.292], [4.794, 0.877, 4.69], [1.29, 1.665, 2.692], [5.278, 5.358, 2.662], [6.762, 9.478, 8.333], [0.656, 10.399, 0.535], [6.936, 9.38, 4.885], [7.203, 9.388, 1.789], [0.079, 6.09, 6.189], [2.8, 9.336, 9.278], [1.105, 6.437, 3.769], [8.088, 7.889, 6.816]], "Si": [[3.304, 8.922, 2.873], [5.748, 6.045, 8.58], [8.1, 8.05, 1.556]], "Sn": [[2.05, 3.081, 1.386], [0.726, 7.884, 6.75], [4.835, 1.585, 1.358], [8.2, 5.955, 6.293]]}}, "run_times": ["melt and quench on the learned potential PET-MAD-S 1.6 (with VASP's single points, to correct its pressure), 6 runs (96 to 99 atoms): 1,954 to 3,458 s each on 16 vCPUs (AMD EPYC, Intel Xeon).", "r²SCAN+rVV10 relaxation in VASP, 6 runs (96 to 99 atoms): 832 to 2,189 s each on 16 vCPUs (AMD EPYC).", "r²SCAN response to a field in VASP, 4 runs (96 to 99 atoms): 1,171 to 2,481 s each on 16 vCPUs (AMD EPYC, Intel Xeon).", "r²SCAN+rVV10 force constants in VASP, 4 runs (96 to 99 atoms): 744 to 1,647 s each on 16 vCPUs (AMD EPYC).", "r²SCAN+rVV10 elastic constants in VASP, 6 runs (96 to 99 atoms): 1,375 to 2,469 s each on 16 vCPUs (AMD EPYC, Intel Xeon).", "HSE06 levels in VASP, 4 runs (96 to 99 atoms): 217 to 447 s each on 16 vCPUs (AMD EPYC, Intel Xeon).", "r²SCAN optical spectrum in VASP, 4 runs (96 to 99 atoms): 1,568 to 2,168 s each on 16 vCPUs (AMD EPYC)."]}